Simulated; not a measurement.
{"series": "The ions of M(C2Me2)(CO)3, in the gas", "what_changes": "the central atom, M", "about": "These values are gathered from the members' own records, and the series may have further members that aren't given here. A pair of members is compared in the methods that have both. The methods disagree on it if two put it in opposite orders, each by more than any stated margin, and it's otherwise too close to tell if one is within that margin. Signs are counted likewise. A percentage is null where the mean size is within the margin. Agreement between methods doesn't show that they're right.", "quantities": [{"quantity": "the vertical ionisation energy, in eV", "methods_and_checks": ["Single points in PySCF, in a triple-zeta basis with diffuse functions (quadruple zeta for CCSD(T)), on ωB97X-D3(BJ) structures, with a shared spin–orbit shift and, unless the value is vertical, zero-point energy. A member may never have been made. The check that follows covers only the members that are marked as within it. On 24 measured vertical ionisation energies of transition metals' compounds (d⁰ and d¹⁰ halides and oxides, metallocenes and two carbonyls), ωB97M-V is off by a mean of 0.22 eV (2.3%), which passes the limit of 5% that was set beforehand, as do its trends."], "members": [{"member": "Fe(C2Me2)(CO)3", "note": "The double hybrid lies 0.71 eV outside the other functionals' range for this value. Either side may be wrong, as where one determinant describes a species badly.", "ωB97M-V": 7.97, "PBE0-D3(BJ)": 8.05, "r²SCAN-D4": 8.23, "B2GP-PLYP-D3(BJ)": 8.94}, {"member": "Ru(C2Me2)(CO)3", "ωB97M-V": 8.54, "PBE0-D3(BJ)": 8.55, "r²SCAN-D4": 8.47, "B2GP-PLYP-D3(BJ)": 8.81}, {"member": "Ni(C2Me2)(CO)3", "note": "The double hybrid lies 1.63 eV outside the other functionals' range for this value. Either side may be wrong, as where one determinant describes a species badly.", "ωB97M-V": 7.2, "PBE0-D3(BJ)": 7.3, "r²SCAN-D4": 7.67, "B2GP-PLYP-D3(BJ)": 9.3}], "agreement": {"margin": 0.05, "all methods": {"on_each_member's_sign": {"agree": 3, "disagree": 0}, "on_each_pair's_order": {"agree": 0, "disagree": 3}}, "PBE0-D3(BJ) against ωB97M-V": {"on_each_member's_sign": {"agree": 3, "disagree": 0}, "on_each_pair's_order": {"agree": 3, "disagree": 0}, "mean_difference": 0.0633, "mean_absolute_difference_as_percent_of_the_mean_size": 0.8, "mean_absolute_difference_in_changes_between_members_as_percent_of_their_mean_size": 6.7}, "r²SCAN-D4 against ωB97M-V": {"on_each_member's_sign": {"agree": 3, "disagree": 0}, "on_each_pair's_order": {"agree": 3, "disagree": 0}, "mean_difference": 0.22, "mean_absolute_difference_as_percent_of_the_mean_size": 3.4, "mean_absolute_difference_in_changes_between_members_as_percent_of_their_mean_size": 40.3}, "B2GP-PLYP-D3(BJ) against ωB97M-V": {"on_each_member's_sign": {"agree": 3, "disagree": 0}, "on_each_pair's_order": {"agree": 0, "disagree": 3}, "mean_difference": 1.11, "mean_absolute_difference_as_percent_of_the_mean_size": 14.1, "mean_absolute_difference_in_changes_between_members_as_percent_of_their_mean_size": 136.6}}}, {"quantity": "the adiabatic ionisation energy, in eV", "methods_and_checks": ["Single points in PySCF, in a triple-zeta basis with diffuse functions (quadruple zeta for CCSD(T)), on ωB97X-D3(BJ) structures, with a shared spin–orbit shift and, unless the value is vertical, zero-point energy. A member may never have been made. Each ion has the lowest form that any start reached. Other isomers weren't searched for, and may lie lower. The check that follows covers only the members that are marked as within it. On 23 measured adiabatic ionisation energies of transition metals' compounds (small oxides, carbonyls, Cp compounds and three monofluorides), ωB97M-V is off by a mean of 0.22 eV (2.9%), which passes the limit of 5% that was set beforehand, as do its trends."], "members": [{"member": "Fe(C2Me2)(CO)3", "note": "The methods disagree on the spin of Fe(C2Me2)(CO)3⁺: the doublet is lower in r²SCAN-D4 and B2GP-PLYP-D3(BJ), by up to 0.16 eV. The relaxed Fe(C2Me2)(CO)3⁺ is taken as the quartet in every method. ωB97M-V lies 0.44 eV outside the other functionals' range for this value, so the main value is unsure. In smaller compounds of transition metals where it did so, CCSD(T) usually lay towards the others.", "ωB97M-V": 6.65, "PBE0-D3(BJ)": 7.09, "r²SCAN-D4": 8.01, "B2GP-PLYP-D3(BJ)": 8.51}, {"member": "Ru(C2Me2)(CO)3", "note": "ωB97M-V lies 0.33 eV outside the other functionals' range for this value, so the main value is unsure. In smaller compounds of transition metals where it did so, CCSD(T) usually lay towards the others.", "ωB97M-V": 7.04, "PBE0-D3(BJ)": 7.37, "r²SCAN-D4": 7.58, "B2GP-PLYP-D3(BJ)": 7.66}, {"member": "Ni(C2Me2)(CO)3", "note": "The double hybrid lies 1.49 eV outside the other functionals' range for this value. Either side may be wrong, as where one determinant describes a species badly.", "ωB97M-V": 6.66, "PBE0-D3(BJ)": 6.89, "r²SCAN-D4": 7.5, "B2GP-PLYP-D3(BJ)": 8.99}], "agreement": {"margin": 0.05, "all methods": {"on_each_member's_sign": {"agree": 3, "disagree": 0}, "on_each_pair's_order": {"agree": 0, "disagree": 3}}, "PBE0-D3(BJ) against ωB97M-V": {"on_each_member's_sign": {"agree": 3, "disagree": 0}, "on_each_pair's_order": {"agree": 2, "disagree": 0, "too_close_to_tell": 1}, "mean_difference": 0.333, "mean_absolute_difference_as_percent_of_the_mean_size": 4.9, "mean_absolute_difference_in_changes_between_members_as_percent_of_their_mean_size": 53.8}, "r²SCAN-D4 against ωB97M-V": {"on_each_member's_sign": {"agree": 3, "disagree": 0}, "on_each_pair's_order": {"agree": 1, "disagree": 1, "too_close_to_tell": 1}, "mean_difference": 0.913, "mean_absolute_difference_as_percent_of_the_mean_size": 13.5, "mean_absolute_difference_in_changes_between_members_as_percent_of_their_mean_size": 210.3}, "B2GP-PLYP-D3(BJ) against ωB97M-V": {"on_each_member's_sign": {"agree": 3, "disagree": 0}, "on_each_pair's_order": {"agree": 0, "disagree": 2, "too_close_to_tell": 1}, "mean_difference": 1.6, "mean_absolute_difference_as_percent_of_the_mean_size": 23.6, "mean_absolute_difference_in_changes_between_members_as_percent_of_their_mean_size": 438.5}}}, {"quantity": "the adiabatic electron affinity, in eV", "methods_and_checks": ["Single points in PySCF, in a triple-zeta basis with diffuse functions (quadruple zeta for CCSD(T)), on ωB97X-D3(BJ) structures, with a shared spin–orbit shift and, unless the value is vertical, zero-point energy. A member may never have been made. Each ion has the lowest form that any start reached. Other isomers weren't searched for, and may lie lower. The check that follows covers only the members that are marked as within it. On 36 measured adiabatic electron affinities of transition metals' compounds (mostly oxides and carbonyls, with only two halides), ωB97M-V is off by a mean of 0.20 eV (9.8%), which passes the limit of 12% that was set beforehand, as do its trends."], "members": [{"member": "Fe(C2Me2)(CO)3", "note": "The double hybrid lies 1.13 eV outside the other functionals' range for this value. Either side may be wrong, as where one determinant describes a species badly. In the reference determinant of B2GP-PLYP-D3(BJ), Fe(C2Me2)(CO)3⁻ is a mixture of spins (⟨S²⟩ is 1.82, against 0.75 for a pure doublet), which makes B2GP-PLYP-D3(BJ) less sure.", "ωB97M-V": 1.37, "PBE0-D3(BJ)": 1.57, "r²SCAN-D4": 1.66, "B2GP-PLYP-D3(BJ)": 0.24}, {"member": "Ru(C2Me2)(CO)3", "ωB97M-V": 1.14, "PBE0-D3(BJ)": 1.26, "r²SCAN-D4": 1.39, "B2GP-PLYP-D3(BJ)": 1.35}, {"member": "Ni(C2Me2)(CO)3", "note": "Ni(C2Me2)(CO)3⁻ has 2 stretched or broken Ni–C bonds (4.08, 4.64 Å). Without the long bonds, its pieces are C3NiO3 (Hirshfeld charge -0.91) and C4H6 (Hirshfeld charge -0.09). So this value isn't comparable with an intact ion's. In the reference determinant of B2GP-PLYP-D3(BJ), Ni(C2Me2)(CO)3⁻ is a mixture of spins (⟨S²⟩ is 1.00, against 0.75 for a pure doublet), which makes B2GP-PLYP-D3(BJ) less sure.", "ωB97M-V": 0.47, "PBE0-D3(BJ)": 0.75, "r²SCAN-D4": 0.83, "B2GP-PLYP-D3(BJ)": -0.02}], "agreement": {"margin": 0.05, "all methods": {"on_each_member's_sign": {"agree": 2, "disagree": 0, "too_close_to_tell": 1}, "on_each_pair's_order": {"agree": 2, "disagree": 1}}, "PBE0-D3(BJ) against ωB97M-V": {"on_each_member's_sign": {"agree": 3, "disagree": 0}, "on_each_pair's_order": {"agree": 3, "disagree": 0}, "mean_difference": 0.2, "mean_absolute_difference_as_percent_of_the_mean_size": 20.1, "mean_absolute_difference_in_changes_between_members_as_percent_of_their_mean_size": 17.8}, "r²SCAN-D4 against ωB97M-V": {"on_each_member's_sign": {"agree": 3, "disagree": 0}, "on_each_pair's_order": {"agree": 3, "disagree": 0}, "mean_difference": 0.3, "mean_absolute_difference_as_percent_of_the_mean_size": 30.2, "mean_absolute_difference_in_changes_between_members_as_percent_of_their_mean_size": 12.2}, "B2GP-PLYP-D3(BJ) against ωB97M-V": {"on_each_member's_sign": {"agree": 2, "disagree": 0, "too_close_to_tell": 1}, "on_each_pair's_order": {"agree": 2, "disagree": 1}, "mean_difference": -0.47, "mean_absolute_difference_as_percent_of_the_mean_size": 61.4, "mean_absolute_difference_in_changes_between_members_as_percent_of_their_mean_size": 148.9}}}, {"quantity": "the peak of the total cross section for ionisation by electrons, in Å²", "methods_and_checks": ["The binary-encounter-Bethe (BEB) model, on PySCF's Hartree–Fock orbitals with its threshold moved to DFT's ionisation energy, or on G₀W₀'s levels from ωB97X-D3(BJ). Both have core potentials beyond Ne. On 1 measured peak cross section of a transition metal's compound, BEB on Hartree–Fock's levels is off by 0.30 Å² (2.0%), but that is too few to judge."], "members": [{"member": "Fe(C2Me2)(CO)3", "BEB on Hartree–Fock's levels": 20.2, "BEB on G₀W₀'s levels": 23.1}, {"member": "Ru(C2Me2)(CO)3", "BEB on Hartree–Fock's levels": 22.0, "BEB on G₀W₀'s levels": 25.5}, {"member": "Ni(C2Me2)(CO)3", "BEB on Hartree–Fock's levels": 19.3, "BEB on G₀W₀'s levels": 23.0}], "agreement": {"BEB on G₀W₀'s levels against BEB on Hartree–Fock's levels": {"on_each_member's_sign": {"agree": 3, "disagree": 0}, "on_each_pair's_order": {"agree": 3, "disagree": 0}, "mean_difference": 3.37, "mean_absolute_difference_as_percent_of_the_mean_size": 16.4, "mean_absolute_difference_in_changes_between_members_as_percent_of_their_mean_size": 29.6}}}, {"quantity": "the mean static electronic polarisability, in Å³", "methods_and_checks": ["ωB97M-V without its VV10 term, in PySCF, with all electrons in x2c-TZVPPall and diffuse functions. The polarisability is the electronic part alone, from the dipole in small static fields. The check that follows covers only the members that are marked as within it. On 16 measured polarisabilities (of hydrides, halides, three metallocenes and OsO4), ωB97M-V is off by a mean of 0.31 Å³ (3.6%), which passes the limit of 6% that was set beforehand, as do its trends."], "members": [{"member": "Fe(C2Me2)(CO)3", "ωB97M-V": 18.3}, {"member": "Ru(C2Me2)(CO)3", "ωB97M-V": 19.8}, {"member": "Ni(C2Me2)(CO)3", "ωB97M-V": 17.9}]}]}